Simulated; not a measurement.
{"fragment": "cyclo[CH2CH2CH2CHCH]", "formula": "C5H8", "face": "TiSi(210)", "about": "Part of a network of reactions for the thermal atomic layer deposition of TiSi on itself. The slab was cut from the crystal at rev-vdW-DF2's lattice (a = 6.520, b = 3.632, c = 4.994 Å), and is 8.2 Å thick, with its lowest 56% of atoms held and Si outermost. In rev-vdW-DF2 it had the lowest surface energy of 38 endings of 9 low-index faces that aren't polar, each in its smallest cell, at chemical potentials midway between those of the film's equilibria with its two neighbouring solids. In rev-vdW-DF2's tests of this slab with Cl, CO and an adatom, a finer k-mesh than the energies' moved an energy of adsorption by up to 0.005 eV (0.3%), a wider cell (where the site was the same) by 0.006 eV (0.4%), and more held layers by 0.03 eV (1.6%), where the percentages are of those energies' mean size.", "method": "Plane-wave PAW DFT. rev-vdW-DF2 made the structures and vibrations, from starts that learned potentials proposed, and r²SCAN+rVV10, optB88-vdW and RPBE are single points on those structures. optB88-vdW is close kin to rev-vdW-DF2, so their agreement shows little, and RPBE has no dispersion, so it binds large fragments too weakly. A star marks what is adsorbed. Each fragment is alone in its cell on a clean face, where a film that grows is crowded and rough. Energies are electronic, with no zero-point energy unless they say so. The slab is Ti32Si32, with its lowest 36 atoms held, in a cell of 0.97 nm² by 25 Å, with a dipole correction. Its k-mesh is 2×2 shifted for structures and 3×3 shifted for energies, which are extrapolated from a Gaussian smearing of 0.2 eV. Each energy had a search for lower electronic states. rev-vdW-DF2's also tested for a magnet, and the other methods have spin only where it found one. Free molecules and solids were relaxed in rev-vdW-DF2 too, in cells and meshes of their own, and each method has one cutoff for them and the slab. Atoms count as bonded within 1.22 times the sum of their covalent radii plus 0.1 Å, and hollows of different stacking aren't told apart. Wavenumbers are with the slab held still, so by the reduced mass the stretch of a bond to one of its atoms is too low, by up to about half where that atom is much the lighter.", "search": "The learned potential PET-MAD relaxed 112 starts, which were made by docking it at random sites. It then tried 96 changes to the lowest. Another learned potential relaxed 144 more starts. DFT relaxed 5 of the proposed structures.", "known_errors": ["Against 9 binding energies of H, O and small molecules on Ru, Rh and Ir, derived from measurements, the mean absolute error was 0.33 eV (29% of the mean size) in rev-vdW-DF2, 0.49 (43%) in r²SCAN+rVV10, 0.33 (29%) in optB88-vdW and 0.29 (25%) in RPBE. In rev-vdW-DF2, all of them were too strong. RPBE's error is mostly that of NH₃ and two alkanes, which it binds too weakly or not at all. In rev-vdW-DF2, 7 differences between them of over 0.2 eV (0.61 on average) were 25% off, and 100% had the right sign. So rev-vdW-DF2 missed our pass mark (0.2 eV and 25%, with differences under 50% off and 85% right in sign). Trends between faces are barely tested. No measured case had a halogen, a precursor or a large ligand, or was on Mo or a compound.", "A random 75 early fragments were searched again, about three times as hard and from another seed. In rev-vdW-DF2 that found a state over 0.1 eV lower (3% of a mean formation energy) in 6 of them, by at most 0.8 eV. The larger ones among them had had about 50 to 65 starts on PET-MAD, where later ones have 112."], "adsorption_energy_eV": {"reaction": "cyclo[CH2CH2CH2CHCH](g) → cyclo[CH2CH2CH2CHCH]*", "rev-vdW-DF2": -0.85, "r²SCAN+rVV10": -0.89, "optB88-vdW": -0.91, "RPBE": 0.06, "range": "0.97 eV, 143% of their mean size (0.06 eV without RPBE)", "signs": "differ, but only by RPBE's"}, "formation_energy_eV": {"reaction": "5 CH4(g) → cyclo[CH2CH2CH2CHCH]* + 6 H2(g)", "rev-vdW-DF2": 3.96, "r²SCAN+rVV10": 4.54, "optB88-vdW": 3.9, "RPBE": 5.43, "range": "1.53 eV, 34% of their mean size (0.64 eV without RPBE)", "signs": "agree"}, "desorption": {"about": "Whole, by detailed balance with an ideal gas, assuming that every collision sticks with no barrier, on 15 sites a nm². It may react sooner. The adsorbate's atoms vibrate harmonically on a rigid slab, with imaginary modes and those under 50 cm⁻¹ raised to that, which understates the entropy of what is loosely bound.", "°C": [200, 300, 400], "rev-vdW-DF2_zero_point_change_on_adsorbing_eV": 0.01, "free_energy_of_adsorption_at_10_Pa_eV": {"rev-vdW-DF2": [0.42, 0.67, 0.92], "r²SCAN+rVV10": [0.38, 0.63, 0.88], "optB88-vdW": [0.36, 0.62, 0.87]}, "log10_rate_constant_per_s": {"rev-vdW-DF2": [8.4, 9.9, 10.8], "r²SCAN+rVV10": [8.0, 9.5, 10.5], "optB88-vdW": [7.9, 9.4, 10.4], "range": [0.5, 0.5, 0.4]}, "unbound_at_this_structure_or_too_weakly_bound_for_a_rate_in": ["RPBE"]}, "in_rev-vdW-DF2": {"bonded": "no bond to the slab", "bonds_to_the_slab_Å": "none, and the nearest contact is 2.69 Å", "own_bonds_Å": {"C1–C3": 1.36, "C3–C5": 1.51, "C5–C8": 1.54, "C1–C11": 1.51, "C8–C11": 1.54}, "bader_charge_e": -0.09, "bader_charges_e": {"C1": -0.15, "C3": -0.11, "C5": 0.03, "C8": 0.04, "C11": 0.04}, "work_function_eV": {"clean": 4.59, "with_it": 3.95}, "largest_move_of_a_slab_atom_Å": 0.16, "wavenumbers_cm-1": "46 66 73 100 152 162 268 401 567 696 746 808 844 874 898 913 950 1004 1015 1075 1096 1168 1186 1256 1260 1271 1324 1411 1416 1430 1530 2877 2897 2899 2948 2958 3005 3054 3099", "poses_and_their_eV_above_it_on_the_structures_mesh": [["no bond to the slab", 0.0], ["C to 1 Si and 1 Ti; C to 1 Ti", 0.14]], "structure_Å": "C1 0.00 0.00 2.41; H2 0.96 -0.48 2.22; C3 -0.21 1.34 2.38; H4 0.55 2.09 2.14; C5 -1.55 1.70 2.97; H6 -2.10 2.46 2.39; H7 -1.38 2.13 3.98; C8 -2.28 0.35 3.04; H9 -2.85 0.19 2.11; H10 -2.99 0.28 3.88; C11 -1.15 -0.70 3.11; H12 -0.84 -0.89 4.16; H13 -1.42 -1.67 2.68"}, "run_times": ["a search for a fragment's poses with the learned potential PET-MAD (77 atoms): 438 s on 16 vCPUs (AMD EPYC).", "relaxations with a learned potential, and not DFT (77 atoms): 27 s on one shared H100.", "rev-vdW-DF2 relaxation of a slab, 6 runs (64 to 77 atoms): 52 to 405 s each on 16 vCPUs (AMD EPYC, Intel Xeon).", "rev-vdW-DF2 single point on a slab, with a search for lower electronic states, 3 runs (64 to 77 atoms): 60 to 431 s each on 16 vCPUs (AMD EPYC, Intel Xeon).", "r²SCAN+rVV10 single point on a slab, with a search for lower electronic states, 2 runs (64 to 77 atoms): 96 to 346 s each on 16 vCPUs (AMD EPYC, Intel Xeon).", "optB88-vdW single point on a slab, with a search for lower electronic states, 2 runs (64 to 77 atoms): 72 to 82 s each on 16 vCPUs (Intel Xeon).", "RPBE single point on a slab, with a search for lower electronic states, 2 runs (64 to 77 atoms): 32 to 125 s each on 16 vCPUs (Intel Xeon).", "rev-vdW-DF2 force constants of an adsorbate by finite differences in the DFT code, 3 runs (77 atoms): 222 to 967 s each on 16 vCPUs (AMD EPYC, Intel Xeon)."]}